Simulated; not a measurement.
{"formula": "KAl3(SO4)2(OH)6", "space_group": "R-3m", "property": "large polarons", "method": {"name": "r²SCAN, by Fröhlich's model and Feynman's solution of it, from the band masses, the Born charges and the vibrations at Γ", "program": "dft", "known_error": "In our tests on six simple semiconductors and halides, the electrons' coupling lay within 20% of the value that follows from measurements in five (listed by Devreese, arXiv:cond-mat/0004497) and was half of it in CuCl (whose measured phonon we took from memory), and holes, edges of d or f bands and compounds of Pb, Bi or Po weren't tested."}, "notes": ["Masses are in electron masses, at the polar phonons' energy from each band edge, and α is the Fröhlich coupling. The model leaves out short-range forces, which can trap a carrier whatever its α.", "Here k is in the reciprocal vectors of the cell that is given.", "The remaining notes are on the crystal's structure and ground state.", "The gap in r²SCAN is typically 20 to 30% too narrow, by our tests."], "caution": "Some of these results are doubtful; see the notes after them.", "structure": {"cell": {"a": 6.993, "c": 17.244}, "sites": [["K", "3a", 0, 0, 0], ["Al", "9d", 0.5, 0, 0.5], ["H", "18h", 0.1372, 0.8628, 0.5537], ["S", "6c", 0, 0, 0.3035], ["O", "6c", 0, 0, 0.388], ["O", "18h", 0.1153, 0.8847, 0.726], ["O", "18h", 0.1261, 0.8739, 0.1403]], "relaxed_in": "r²SCAN", "starting_structure": "a measured one from the Crystallography Open Database"}, "values": {"electron_frohlich_coupling": 2.12, "electron_polaron_binding_meV": 177, "electron_polaron_mass_m_e": 0.76, "hole_frohlich_coupling": 4.79, "hole_polaron_binding_meV": 421, "hole_polaron_mass_m_e": null, "mean_longitudinal_polar_phonon_meV": 81}, "ground_state": {"method": "r²SCAN", "program": "dft", "energy_above_hull_meV_per_atom": 0, "magnetic_order": "none"}, "notes_on_the_results": {"notes": ["ε∞ is 2.51 and ε₀ is 5.58, and 1/ε∞ − 1/ε₀, as a mean over directions, is 0.219. The longitudinal polar modes that screen most lie between 36 and 153 meV. One mean stands for them only roughly.", "Electrons, at Γ: the conductivity mass is 0.50, and α uses ⟨√m⟩² = 0.51. Summed over the polar modes, α is 2.12, and with a mean phonon of 81 meV the length √(ħ/2mω) is 9.6 Å. The polaron is bound by 177 meV, and its mass is 0.76.", "Holes, at the zone-boundary point k = (0.5, 0, 0.5): the conductivity mass is 2.3, and α uses ⟨√m⟩² = 2.6. Summed over the polar modes, α is 4.79, and with a mean phonon of 82 meV the length √(ħ/2mω) is 4.2 Å. The polaron is bound by 421 meV, and its mass is 12. With the band's anisotropy, the coupling is taken to add to the polaron's mass as α = 5.56 would in a round band. By direction and band, the masses run from about 1.5 to 9.1 or more, so one mass stands for them only roughly. The polaron's mass counts as no value, since at so strong a coupling it rises steeply with any error in α, and the carrier may trap itself."]}, "run_times": {"this_property": ["r²SCAN DFPT Γ-point phonons, permittivity and Born charges with their ground state (26 atoms, 50 k-points, further k-points of its own for the field's response): 32 s on 16 vCPUs (AMD EPYC).", "r²SCAN single point with band energies, 2 runs (26 atoms, 50 k-points): 10 s (bands at 56 k-points) and 10 s (bands at 98 k-points) on 16 vCPUs (AMD EPYC).", "Together these used 14 vCPU-minutes."]}}